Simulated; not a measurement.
{"formula": "Cr8Fe", "space_group": "I4/mmm", "property": "Bader charges", "method": {"name": "r²SCAN, with Bader's analysis of the density", "program": "our DFT code", "known_error": "In our tests on over 100 crystals, our DFT code's and VASP's mean charges of an element differed by 0.01 e in the median, and by about 0.3 e at most, in perchlorates, where our DFT code's match a calculation with all the electrons."}, "notes": ["Sites are numbered by element in the order of the structure's list, and are given only where an element's atoms differ by 0.05 e or more.", "A Bader charge is not an oxidation state: in a salt it's usually smaller, and in an alloy it also counts how the atoms share the space.", "Our own script averages the atoms' charges, and gives any maximum of the density on a bond between two like atoms of a non-metal or metalloid to those atoms.", "Electrons between the atoms, as in an electride, count as an atom's unless the density has a maximum there.", "The remaining notes are on the crystal's structure and ground state.", "r²SCAN puts the magnetic metals Cr, Fe and Co too low in energy beside many of their compounds, so one that has been made can seem unstable, most of all where that element is among its competing phases.", "r²SCAN can give a metal moments that are too large, or that the real one lacks, and can choose the wrong order."], "values": {"mean_charges_e": {"Cr": 0.07, "Fe": -0.58}, "charges_of_unlike_sites_e": {"Cr1": 0.12, "Cr2": 0.02}, "mean_basin_volumes_Å3": {"Cr": 12.5, "Fe": 13.8}}, "structure": {"cell": {"a": 8.792, "c": 2.95}, "sites": [["Cr", "8h", 0.3348, 0.3348, 0], ["Cr", "8i", 0.3307, 0, 0], ["Fe", "2a", 0, 0, 0]], "relaxed_in": "r²SCAN", "starting_structure": "a calculated one from the Alexandria database"}, "ground_state": {"method": "r²SCAN", "program": "our DFT code", "energy_above_hull_meV_per_atom": 96, "magnetic_order": "antiferromagnetic"}, "run_times": {"this_property": ["Our DFT code, r²SCAN single point with Bader charges (18 atoms, 384 k-points, spin-polarised): 50 s on 16 vCPUs (AMD EPYC)."]}}